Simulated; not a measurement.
{"formula": "RbNaHgF6", "space_group": "P312", "property": "band gap and magnetic moments under pressure", "method": {"name": "r²SCAN, from cells of slightly less and more volume with the shape and atoms relaxed, at 0 K", "program": "dft", "known_error": "In our tests of r²SCAN on nine mostly stiff crystals without moments, the gap's dE/d ln V was on average 1.0 eV from the measured one and its dE/dP 7 meV per GPa, though a soft crystal's error per GPa can be many times that, and those tests say nothing of a magnet's slopes."}, "notes": ["The slopes leave out spin–orbit coupling, which can change them.", "The remaining notes are on the crystal's structure and ground state.", "The gap of a halide in r²SCAN is typically 25 to 35% too narrow, by our tests.", "r²SCAN can choose the wrong magnetic order, or give one to a crystal that really has none."], "caution": "Some of these results are doubtful; see the notes after them.", "values": {"gap_slope_with_pressure_meV_per_GPa": -19.1, "gap_slope_with_log_volume_eV": 0.4, "least_direct_gap_slope_with_log_volume_eV": -0.1, "log_moment_slope_with_log_volume": 0.02, "hydrostatic_bulk_modulus_GPa": 21.1}, "structure": {"cell": {"a": 5.834, "c": 5.926}, "sites": [["Rb", "1a", 0, 0, 0], ["Na", "1d", "1/3", "2/3", 0.5], ["Hg", "1f", "2/3", "1/3", 0.5], ["F", "6l", 0.3816, 0.0279, 0.6955]], "relaxed_in": "r²SCAN", "starting_structure": "a calculated one from the Alexandria database"}, "ground_state": {"method": "r²SCAN", "program": "dft", "energy_above_hull_meV_per_atom": 25, "band_gap_eV": 1.25, "band_gap_with_spin_orbit_eV": 1.18, "magnetic_order": "ferromagnetic", "kind_of_order_is_decided_in_this_method": false}, "notes_on_the_results": {"notes": ["With 2% less and more volume (steps of 0.02 in ln V), and the shape and atoms relaxed, in the same magnetic order, the pressure changes by +0.44 and −0.41 GPa, which is a bulk modulus of 21.1 GPa. Each 1% of volume changes a by 0.21% and c by 0.59%.", "The r²SCAN gap changes by −9 meV when squeezed and by +8 meV when stretched, so dE/d ln V is 0.40 eV and dE/dP is −19.1 meV per GPa.", "The least direct gap changes by +1 meV when squeezed and by −3 meV when stretched, so its dE/d ln V is −0.10 eV and its dE/dP is 5.0 meV per GPa. The two sides differ, so that slope is rough.", "The integral of the spin density's size, which is 0.25 μB per atom, changes by −0.05% when squeezed and by +0.05% when stretched, so d ln m/d ln V is 0.02. The net moment doesn't change.", "A slope of under 1 eV in the volume is within the method's error, so even its sign is unsure.", "The remaining notes are on the crystal's structure and ground state.", "The magnetic order is undecided, since the lowest states are too close to rank with confidence.", "The gap depends on the order: in r²SCAN and on the same k-points, another state, with opposed spins and no net moment, has a gap that is 0.06 eV wider."]}, "run_times": {"this_property": ["r²SCAN relaxation in a fixed cell, 7 runs (9 atoms, 7×7×7 k-mesh, spin-polarised): from 7 s (1 step) to 41 s (4 steps) on 16 vCPUs, summing to 2.5 min.", "r²SCAN single point with band energies, 3 runs (9 atoms, 7×7×7 k-mesh, bands at 43 k-points, spin-polarised): 13 to 15 s each on 16 vCPUs (Intel Xeon), summing to 43 s.", "Together these used 52 vCPU-minutes."]}}